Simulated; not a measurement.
{"formula": "Cs2LiScCl6", "space_group": "R-3m", "property": "point defect", "of": {"defect": "Mg on Sc's site", "site": ["Sc", "3a", 0, 0, 0]}, "method": {"name": "HSE06 supercell at one k-point, with the atoms held where r²SCAN+rVV10 left them after a search in PBEsol, and corrected for its size", "program": "VASP 6.6.1, with our DFT code for the band gap and the permittivities, and pydefect 0.10.1 for the correction", "known_error": "Only two deep acceptors' levels were checked, which were 0.06 and 0.13 eV deeper than measured; it binds localised holes less deeply than our study in r²SCAN, by up to 2 eV in the widest gaps."}, "notes": ["Charges from +1 to −1 were calculated, in a supercell of 60 atoms whose images lie 12.5 Å apart. There, at one mean-value k-point, away from Γ, VASP relaxed twelve defect structures with PBEsol, and then, with r²SCAN+rVV10, the best at each charge that the defect held. A relaxation stops, often at its first step in the second functional, once it is predicted to gain under 4 meV more in the first or 8 meV in the second, and that gain is counted. One that runs out of steps may have up to 50 meV left. The size correction (after Kumagai and Oba) uses a static permittivity of 7.4 to 8.5 by axis. Of two sites it is on the one that is lowest at a charge of −1, by 0.09 eV in PBEsol. Its other charges were started only there, and on another site its levels may differ.", "This Mg has no valence electron left to give once the defect's charge is −1, so at +1 the further holes are on the host's atoms. Only the nearest neighbours are listed, so longer bonds may be left out.", "The remaining notes are on the crystal's structure and ground state.", "The gap of a halide in r²SCAN+rVV10 is typically 25 to 35% too narrow, by our tests."], "caution": "Some of these results are doubtful; see the notes after them.", "values": {"host_band_gap_eV": 5.41, "stable_charges": [1, -1], "further_charges_may_be_stable": true, "transition_levels": [{"charges": "+1/-1", "above_valence_band_eV": 0.8, "below_conduction_band_eV": 4.62}]}, "structure": {"cell": {"a": 7.224, "c": 35.647}, "sites": [["Cs", "6c", 0, 0, 0.1261], ["Cs", "6c", 0, 0, 0.2893], ["Li", "6c", 0, 0, 0.4109], ["Sc", "3a", 0, 0, 0], ["Sc", "3b", 0, 0, 0.5], ["Cl", "18h", 0.1588, 0.8412, 0.4583], ["Cl", "18h", 0.1627, 0.8373, 0.0401]], "relaxed_in": "r²SCAN+rVV10", "starting_structure": "a measured one from the Crystallography Open Database"}, "ground_state": {"method": "r²SCAN+rVV10", "program": "our DFT code", "energy_above_hull_meV_per_atom": 0, "magnetic_order": "none"}, "notes_on_the_results": {"notes": ["VASP then ran HSE06 on three of the defect's structures and on the perfect cell, with the atoms held. Those are the states that were stable in r²SCAN or might become so, and the hybrid hasn't tested any other charge. The valence-band top is the perfect cell's highest level, moved by r²SCAN's step from its k-point to the true top, and the gap of 5.4 eV is HSE06's by our DFT code.", "As the Fermi level rises through the gap, the defect's charge goes from +1 to −1. (+1/−1) lies 0.80 eV above the valence-band top and 4.62 eV below the conduction-band bottom. It takes more than one electron at once, but there the charge 0 lies 0.01 eV higher, so near that a negative U isn't shown.", "Counting from the valence-band top, the study from r²SCAN+rVV10's energies, in the same gap, has (0/−1) at 1.62 eV. That study's energy at a charge of 0 isn't plain r²SCAN's, whose self-interaction tends to spread a carrier. The trapped hole's energy is taken from its orbital, as calculated in the same structure without that carrier.", "At a charge of −1, it has 6 Cl at 2.50 Å, where Sc had 6 Cl at 2.49 Å. At a charge of +1, it has 4 Cl at 2.30 to 2.43 Å, where Sc had 6 Cl at 2.49 Å (of which 2 Cl are now 2.87 Å away), and lies 0.5 Å off the site, and 2 Cl atoms have moved 0.8 to 0.9 Å off their sites, and two Cl have formed a bond of 1.99 Å.", "With self-interaction taken out, the study in r²SCAN traps a hole 1.62 eV from the valence-band top, at a charge of 0. Methods can differ by half an eV or more on such a carrier, even on one structure.", "No starting structure put a second hole into the first one's distortion, so a state with two may lie lower than any here, which would deepen its level or add one.", "HSE06 often makes so wide a gap too narrow, by a few tenths of an eV or, in the widest, by over 2 eV, so levels may lie further from one edge or both than is given, and one just inside the true gap may be missed."]}, "run_times": {"this_property": ["Our DFT code, r²SCAN single point, 2 runs (20 atoms): 8 s (25 k-points) and 22 s (108 k-points) on 4 vCPUs (AMD EPYC).", "Our DFT code, r²SCAN single point with band energies (20 atoms, 25 k-points, bands at 26 k-points): 11 s on 16 vCPUs (AMD EPYC).", "Our DFT code, r²SCAN single point with band energies (20 atoms, 25 k-points, bands at 3 k-points): 10 s on 4 vCPUs (AMD EPYC).", "Our DFT code, HSE06 single point (20 atoms, 16 k-points): 31 s on 16 vCPUs (AMD EPYC).", "Our DFT code, r²SCAN single point with band energies (20 atoms, 32 k-points, bands at 4 k-points): 24 s on 4 vCPUs (Intel Xeon).", "Our DFT code, r²SCAN DFPT Γ-point phonons, permittivity and Born charges with their ground state (20 atoms, 25 k-points, further k-points of its own for the field's response): 31 s on 16 vCPUs (AMD EPYC).", "pydefect, finite-size charge corrections, 17 runs: 1 to 3 s each on 4 vCPUs (AMD EPYC), summing to 39 s.", "Its runs, timed or not, include those on the perfect crystal, and the semilocal search for the defect's structures."]}}